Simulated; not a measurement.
{"formula": "Tl2SrCdCl6", "space_group": "R-3", "property": "relaxed structure and formation energy", "method": {"name": "r²SCAN+rVV10", "program": "our DFT code"}, "notes": ["A learned potential took the relaxation's first steps, and DFT finished it. No distortion of lower symmetry was looked for, except any that an order of spins or orbitals brings, so the crystal may be unstable against one.", "The values with spin–orbit coupling rest on a further run, with no atom moved. All the others leave it out. In our tests on six compounds, our DFT code and VASP differed by 0.01 eV per atom on average in the coupling's effect on the formation energy.", "The hull is built from a list of measured and predicted phases of these elements, in the same method. Most of those were relaxed by a learned potential and then loosely by DFT, which in a few left the potential's cell as it was.", "Without spin–orbit coupling, which lowers free atoms of Tl, Pb, Bi and Po, the cohesive energy is too high.", "Our list of phases has no other structure of this formula, so none was compared.", "Without spin–orbit coupling, the gap in r²SCAN+rVV10 of a halide of Tl or Pb is typically about 10% too narrow.", "With spin–orbit coupling a gap in r²SCAN+rVV10 is usually too narrow, so it needn't be nearer the real one than the gap without."], "caution": "Some of these results are doubtful; see the notes after them.", "structure": {"cell": {"a": 7.642, "c": 17.556}, "sites": [["Tl", "6c", 0, 0, 0.269], ["Sr", "3a", 0, 0, 0], ["Cd", "3b", 0, 0, 0.5], ["Cl", "18f", 0.0252, 0.426, 0.2517]], "relaxed_in": "r²SCAN+rVV10", "before_relaxation": {"source": "a calculated one from the Alexandria database", "space_group": "R3", "cell": {"a": 7.636, "c": 18.817}, "sites": [["Tl", "3a", 0, 0, 0], ["Tl", "3a", 0, 0, 0.4972], ["Sr", "3a", 0, 0, 0.7217], ["Cd", "3a", 0, 0, 0.2212], ["Cl", "9b", 0.0038, 0.4198, 0.9606], ["Cl", "9b", 0.0956, 0.735, 0.7992]]}}, "values": {"formation_energy_eV_per_atom": -1.762, "energy_above_hull_meV_per_atom": 54, "cohesive_energy_eV_per_atom": 3.35, "band_gap_eV": 4.54, "gap_is_direct": false, "least_direct_gap_eV": 4.6, "density_g_per_cm3": 4.61, "volume_Å3_per_atom": 29.6, "magnetic_order": "none", "formation_energy_with_spin_orbit_eV_per_atom": -1.724, "band_gap_with_spin_orbit_eV": 4.28, "least_direct_gap_with_spin_orbit_eV": 4.28, "dimensions_of_bonding": 3, "is_polar": false, "nearest_neighbours_Å": {"Cd–Cl": 2.61, "Sr–Cl": 2.85, "Tl–Cl": 3.18}, "neighbours": {"Tl": "6 Cl (3 at 3.18 and 3 at 3.34 Å)", "Sr": "6 Cl at 2.85 Å [SrCl₆ octahedron, angles 83 to 97°]", "Cd": "6 Cl at 2.61 Å [CdCl₆ octahedron]", "Cl": "1 Cd at 2.61 Å, 1 Sr at 2.85 Å and 2 Tl at 3.18 and 3.34 Å"}, "lowest_mixture_of_other_formulas": [{"formula": "TlCdCl3", "space_group": "Pnma", "share_of_atoms": 0.5, "formation_energy_eV_per_atom": -1.38, "structure_is_from": "the Materials Project"}, {"formula": "TlSr2Cl5", "space_group": "P2_1/c", "share_of_atoms": 0.4, "formation_energy_eV_per_atom": -2.512, "structure_is_from": "the Materials Project"}, {"formula": "TlCl", "space_group": "Pm-3m", "share_of_atoms": 0.1, "formation_energy_eV_per_atom": -1.214, "structure_is_from": "the Materials Project"}], "energy_above_that_mixture_meV_per_atom": 54}, "notes_on_the_results": {"notes": ["The crystal's relaxation moved far from the starting structure.", "The crystal's relaxation began in space group R3 with 10 atoms in the primitive cell, and ended within 0.03 Å of the higher symmetry of space group R-3.", "Through its 6 Cl, Tl shares a face with 1 Cd, edges with 3 Tl and 3 Sr, and corners with 3 Cd. Through its 6 Cl, Sr shares edges with 6 Tl, and corners with 6 Cd. Through its 6 Cl, Cd shares faces with 2 Tl, and corners with 6 Tl and 6 Sr.", "The formation energy is relative to hcp Tl, fcc Sr (ferromagnetic in r²SCAN+rVV10, unlike the real metal; the moments lower that metal by about 8 meV per Sr atom), hcp Cd and Cl₂ molecules.", "No moments survive from a start with parallel spins.", "The band gap is indirect, from the zone-boundary point k = (0, 0, 1.5) to the zone-boundary point k = (0, 0.5, 1). The least direct gap lies at the zone-boundary point k = (0, 0, 1.5). Here k is in the reciprocal axes of the conventional cell."], "on_the_method": {"known_error": "On compounds with a large volume per atom in our tests, it missed measured formation enthalpies by 0.06 eV per atom and volumes by 1.7% on average. Its competing phases and elements may have used any of our builds. Put on one zero, their energies agreed within 0.13 meV per atom in nine of ten, but about one magnetic run in fifty ended in another state."}}, "run_times": {"relaxation_and_ground_state": ["The learned potential PET-MAD, first guess at the structure, which DFT may not use (10 atoms): 13 s on 4 vCPUs (AMD EPYC).", "Our DFT code, r²SCAN+rVV10 single point, 2 runs (10 atoms, 3×3×3 k-mesh): 11 s and 16 s (spin-polarised) on 4 vCPUs (Intel Xeon).", "Our DFT code, r²SCAN+rVV10 relaxation (10 atoms, 3×3×3 k-mesh, 8 steps): 38 s on 4 vCPUs (Intel Xeon).", "Our DFT code, r²SCAN+rVV10 relaxation, 2 runs (10 atoms): 5 s (5×5×5 k-mesh, 2 steps) and 8 s (50 k-points, 4 steps) on 16 vCPUs (Intel Xeon).", "Our DFT code, r²SCAN+rVV10 single point with band energies (10 atoms, 50 k-points, bands at 42 k-points): 12 s on 16 vCPUs (Intel Xeon).", "Our DFT code, r²SCAN+rVV10 single point with band energies (10 atoms, 50 k-points, bands at 10 k-points): 18 s on 4 vCPUs (Intel Xeon).", "Our DFT code, r²SCAN+rVV10+SOC single point with band energies, 2 runs (10 atoms, 3×3×3 k-mesh): 11 s (bands at 9 k-points) and 17 s (with a search for the band edges over many further k-points) on 16 vCPUs (Intel Xeon).", "Together these used 21 vCPU-minutes."]}}